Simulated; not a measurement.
{"title": "Diffusion of Ca through Ir, by vacancies", "series": ["Ca in elemental metals, on the host's site", "Guests in Ir, on the host's site"], "method": "Plane-wave PAW DFT in our DFT code, in a neutral periodic cell of the ideal crystal, of fixed size, at 0 K, with no zero-point energy or spin–orbit coupling. The learned potential PET-OMat-S 1.0 proposed starting structures, and gives none of the values. r²SCAN relaxed them with quicker settings: a 2×2×2 k-mesh, a smearing of 0.2 eV, coarser grids, larger cores for a host's late metals, and plane waves that fade out around 390 eV. r²SCAN's energies are single points at those structures, on a 6×6×6 mesh (interpolated from a coarser one) with that cutoff at 570 eV and a search for lower electronic and magnetic states, and are extrapolated from a smearing of 0.1 eV to none. PBEsol, RPBE and optB86b-vdW gave single points on the coarse mesh, with spin only where r²SCAN has moments and with those structures stretched to each one's own lattice, and take r²SCAN's correction for the mesh.", "search": "The potential found 3 forms and tried 20 paths between them. r²SCAN then made 4 relaxations, screened the saddles that could matter by single points, and made 3 climbing-image elastic bands, from bent starts. No saddle's vibrations were calculated. The search allows one vacancy, within 4.9 Å of the guest, and at most one host atom on a wrong site, so it leaves out clusters of vacancies. This is diffusion through the perfect lattice, while in a real film grain boundaries are often much faster.", "definitions": "The migration barrier is the highest saddle of the lowest path found on which the guest can travel without end, over the defect's lowest form. The pair has to travel as a whole, so the vacancy must also get round the guest, or leave it and come back. A binding energy is positive where the two attract. The activation energies are the highest saddle over the lone guest on its site, with and without the cost of making the vacancy, and hold at low temperature while few guests are paired. But where a vacancy costs less than the binding energy, most guests on these sites are paired in equilibrium, so the one with equilibrium vacancies counts from the pair, and equals the migration barrier. Clusters aren't allowed for. A guest that prefers another sort of site has to pay that difference too. A removed host atom joins the host. A relaxation volume is by how much the defect would swell a free crystal, and directions are on the conventional cell's three axes.", "known_errors": "Against measurements, the main method's activation energies were 7% off on average (0.23 eV, and at worst 32% too low, for Pt in Pt) for self-diffusion in 9 metals, and 6% off on average (0.22 eV, and at worst 17% too high, for Al in Zr) for 14 solutes in Ni, W, Ti and Zr. Differences between guests in one host were off by 0.28 eV, which is 74% of their mean size, and 10 of the 11 over 0.3 eV had the right sign. That misses our mark for the differences. The barrier wasn't checked apart from the other terms. In tests, a final mesh 1.6 times as dense moved 9 barriers by 0.01 eV on average (0.4% of their size, and 0.03 eV at most), and 21 vacancies' formation energies by 0.03 eV on average (1.4% of their size, and 0.13 eV at most). Cells of twice the size moved 14 barriers by 0.09 eV on average (3.0% of their size, and 0.39 eV at most), and 12 vacancies' formation energies by 0.07 eV on average (2.3% of their size, and 0.29 eV at most). VASP in our DFT code's place moved 7 barriers by 0.01 eV on average (0.3% of their size, and 0.02 eV at most), and 4 vacancies' formation energies by 0.01 eV on average (0.3% of their size, and 0.02 eV at most). The search can miss a lower path or form. Of 53 routes that a test searched again, twice as hard and with other potentials, 4 ended with a saddle or a resting form over 0.1 eV lower, and 2 with one that much higher, by up to 23% of the barrier. Binding energies are less sure in proportion. The denser mesh moved 7 of them by 0.03 eV on average (9% of their size, and 0.06 eV at most), and the larger cells moved 10 by 0.04 eV (10%, and 0.14 eV at most).", "host": {"name": "Ir", "structure": "face-centred cubic", "space_group": "Fm-3m (225)", "r²SCAN lattice constants, Å": [3.845, 3.845, 3.845], "r²SCAN bulk modulus, GPa": 377, "supercell": "108 sites, at least 11.53 Å from their images"}, "values": {"migration barrier, eV": {"r²SCAN": 2.48, "PBEsol": 2.62, "RPBE": 2.3, "optB86b-vdW": 2.42}, "vacancy's formation energy, eV": {"r²SCAN": 1.66, "PBEsol": 1.84, "RPBE": 1.48, "optB86b-vdW": 1.75}, "activation energy with equilibrium vacancies, eV": {"r²SCAN": 3.78, "PBEsol": 4.17, "RPBE": 3.43, "optB86b-vdW": 3.87}, "binding energy of the lowest pair, eV": {"r²SCAN": 0.36, "PBEsol": 0.29, "RPBE": 0.35, "optB86b-vdW": 0.3}, "activation energy at a fixed concentration of vacancies, eV": {"r²SCAN": 2.12, "PBEsol": 2.33, "RPBE": 1.95, "optB86b-vdW": 2.12}, "r²SCAN binding energy of a pair 4.71 Å apart, partly with the quicker settings, eV": -0.14, "the path's highest hop that moves the guest": {"in which": "the guest moves 2.08 Å", "its top over the lowest pair, eV": {"r²SCAN": 0.66, "PBEsol": 0.66, "RPBE": 0.61, "optB86b-vdW": 0.67}}, "directions": "That barrier is for travel in all three dimensions.", "agreement": "r²SCAN, PBEsol, RPBE and optB86b-vdW put the migration barrier from 2.30 to 2.62 eV, a spread of 13% of r²SCAN's value."}, "rates": {"about": "Each is log₁₀ of a rate in s⁻¹, as ν exp(−E/kT) with that functional's energy. ν is 3.1 THz, the frequency in a sine-shaped well of the limiting hop's r²SCAN height, length and mass. That leaves out the entropy and the number of equivalent hops, which can add two or more decades, and an error of 0.1 eV is 0.75 decades at 400 °C.", "one pair's passages over the highest saddle": {"100 °C": {"r²SCAN": -21.0, "PBEsol": -22.9, "RPBE": -18.6, "optB86b-vdW": -20.1}, "400 °C": {"r²SCAN": -6.1, "PBEsol": -7.1, "RPBE": -4.8, "optB86b-vdW": -5.6}, "800 °C": {"r²SCAN": 0.9, "PBEsol": 0.2, "RPBE": 1.7, "optB86b-vdW": 1.1}}, "one guest atom's, with equilibrium vacancies": {"100 °C": {"r²SCAN": -38.5, "PBEsol": -43.8, "RPBE": -33.9, "optB86b-vdW": -39.8}, "400 °C": {"r²SCAN": -15.8, "PBEsol": -18.7, "RPBE": -13.2, "optB86b-vdW": -16.5}, "800 °C": {"r²SCAN": -5.2, "PBEsol": -7.1, "RPBE": -3.6, "optB86b-vdW": -5.7}}}, "the lowest form, in r²SCAN": {"form": "The guest is on a site of Ir, 0.32 Å from its centre. Empty site: Ir (2.4 Å from the guest).", "guest's nearest atoms' distances, Å": {"Ir": [2.7, 2.7, 2.7, 2.7, 2.79, 2.79, 2.9, 2.9, 2.9, 2.9, 3.03]}, "guest's Bader charge, e": 1.25, "guest's Bader volume, Å³": 10.1, "guest's moment, μB": 0.0, "relaxation volume, Å³": 1.4, "atoms around the guest (x y z from it, Å)": "Ir -1.76 0.23 2.03; Ir 0.23 -1.76 2.03; Ir -1.76 0.23 -2.03; Ir 0.23 -1.76 -2.03; Ir -1.74 2.18 0.00; Ir 2.18 -1.74 0.00; Ir 2.16 0.22 -1.93; Ir 0.22 2.16 1.93; Ir 0.22 2.16 -1.93; Ir 2.16 0.22 1.93; Ir 2.14 2.14 0.00"}, "the highest saddle, in r²SCAN": {"on a hop in which": "an atom of Ir moves 2.6 Å", "that atom's nearest atoms' distances, Å": {"Ir": [2.46, 2.48, 2.5, 2.52, 2.85, 2.95, 2.97, 3.0]}, "guest's nearest atoms' distances, Å": {"Ir": [2.69, 2.7, 2.7, 2.72, 2.79, 2.79, 2.9, 2.9, 2.9, 2.91, 3.01, 3.28]}, "guest's Bader charge, e": 1.25, "guest's Bader volume, Å³": 10.0, "guest's moment, μB": 0.0, "relaxation volume, Å³": 4.6, "atoms around the guest (x y z from it, Å)": "Ir -1.78 0.16 -2.01; Ir 0.24 -1.75 2.04; Ir -1.77 0.23 2.03; Ir 0.37 -1.73 -2.06; Ir 2.19 -1.73 0.00; Ir -1.75 2.18 0.00; Ir 2.15 0.22 1.93; Ir 0.21 2.16 1.93; Ir 0.20 2.15 -1.94; Ir 2.16 0.22 -1.94; Ir 2.12 2.14 -0.01; Ir -1.68 -2.63 -1.03"}, "path": {"about": "Energies here are r²SCAN's with the quicker settings, over form A, which is the lowest with the final ones. These hops can be repeated without end, and each round advances the guest by 1.36 Å along [0 1 1] on average.", "forms": {"A": {"energy, eV": 0.0, "form": "The guest is on a site of Ir, 0.32 Å from its centre. Empty site: Ir (2.4 Å from the guest)."}, "B": {"energy, eV": 0.49, "form": "The guest is on a site of Ir, 0.02 Å from its centre. Empty site: Ir (4.7 Å from the guest)."}}, "hops": [{"from": "A", "to": "B", "in which": "an atom of Ir moves 2.6 Å", "top, eV": 2.54}, {"from": "B", "to": "A", "in which": "an atom of Ir moves 2.6 Å", "top, eV": 2.54}, {"from": "A", "to": "A", "in which": "the guest moves 2.08 Å", "top, eV": 0.6}]}, "run_times": ["r²SCAN relaxation of the perfect supercell, in our DFT code (108 atoms): 62 s on 16 vCPUs (AMD EPYC).", "r²SCAN single points at the full cutoff, on the fine mesh with a search for lower electronic states, and on the coarse mesh, in our DFT code, 2 runs (107 to 108 atoms): 1,034 to 1,072 s each on 16 vCPUs (AMD EPYC).", "single points in PBEsol, RPBE, optB86b-vdW, in our DFT code, 2 runs (107 to 108 atoms): 226 to 270 s each on 8 vCPUs (AMD EPYC).", "relaxations of a reference crystal or molecule in each functional, in our DFT code, 4 runs (1 to 4 atoms): 8 to 19 s each on 8 vCPUs (AMD EPYC, AMD EPYC 9755, Intel Xeon Platinum 8488C).", "a search for forms and paths with the learned potential PET-OMat-S 1.0, which only proposes structures (107 atoms): 188 s on 8 vCPUs (Intel Xeon).", "a stretch of the search for the lowest path, which is many r²SCAN relaxations and elastic bands, in our DFT code (107 atoms): 49 s on one H100.", "r²SCAN single points at the full cutoff, on the fine mesh with a search for lower electronic states, and on the coarse mesh, in our DFT code, 4 runs (107 to 108 atoms): 47 to 49 s each on one H100.", "single points in PBEsol, RPBE, optB86b-vdW, in our DFT code, 2 runs (107 to 108 atoms): 12 to 26 s each on one H100.", "a search for single sites' forms with the learned potential PET-OMat-S 1.0, which only proposes structures, 2 runs (107 to 108 atoms): 47 to 73 s each on 4 vCPUs (AMD EPYC, Intel Xeon).", "r²SCAN relaxations of one site, in our DFT code, 2 runs (107 to 108 atoms): 82 to 83 s each on 8 vCPUs (AMD EPYC, AMD EPYC 9755)."]}